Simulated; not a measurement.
{"formula": "Ni(OH)F", "space_group": "R3m", "property": "effective masses", "method": {"name": "r²SCAN+U+rVV10 without spin–orbit coupling or phonons, as the bare bands' conductivity masses, averaged over each edge's carriers at 300 K", "program": "The DFT code and BoltzTraP2 26.3.1", "known_error": "We have no test on magnets, whose masses depend strongly on the functional and the U."}, "notes": ["A carrier's mass is the harmonic mean over directions.", "The distance to the next band is the least at one k-point, among the states within 0.1 eV of the edge.", "The moments are held in their order, which a real crystal may have lost at 300 K. Another order, even of nearly the same energy, can halve or double a heavy mass.", "Values are capped at 50 mₑ. A heavier mass is only rough, and the interpolation's noise can make it far too light.", "These masses can depend strongly on the U, and with the same U two codes differed by a quarter in one of our tests. Real carriers in such a crystal may hop as small polarons, which are left out.", "The remaining notes are on the crystal's structure and ground state.", "In our tests on oxides of divalent Mn or Ni, the gap in r²SCAN with a U was mostly too narrow, by up to 1.8 eV.", "r²SCAN+U+rVV10 can choose the wrong magnetic order, or give one to a crystal that really has none."], "caution": "The crystal's structure or ground state is in some doubt; see the notes after the results.", "structure": {"cell": {"a": 3.069, "c": 14.166}, "sites": [["Ni", "3a", 0, 0, 0], ["O", "3a", 0, 0, 0.3979], ["H", "3a", 0, 0, 0.4667], ["F", "3a", 0, 0, 0.5876]], "relaxed_in": "r²SCAN+U+rVV10 (U = 2.4 eV on Ni)", "starting_structure": "a calculated one from the Alexandria database"}, "values": {"electron_mass_mₑ": 1.8, "electron_masses_by_direction_mₑ": {"in the ab plane": 1.6, "along c": 2.1}, "electron_density_of_states_mass_mₑ": 1.3, "effective_density_of_conduction_states_at_300_K_per_cm3": 3.7e+19, "distance_to_the_next_conduction_band_of_its_spin_eV": 0.51, "hole_mass_mₑ": 2.9, "hole_masses_by_direction_mₑ": {"in the ab plane": 2.0, "along c": "over 50"}, "hole_density_of_states_mass_mₑ": 6.7, "effective_density_of_valence_states_at_300_K_per_cm3": 4.3e+20, "distance_to_the_next_valence_band_of_its_spin_eV": 0.0}, "ground_state": {"method": "r²SCAN+U+rVV10", "program": "dft", "energy_above_hull_meV_per_atom": 17, "magnetic_order": "antiferromagnetic", "kind_of_order_is_decided_in_this_method": false}, "notes_on_the_results": {"notes": ["Holes: 1.96 mₑ in the ab plane and 22000 along c, with a harmonic mean of 2.94. Their density-of-states mass, with all bands and valleys, is 6.68 mₑ. Two bands of one spin meet at the edge, to within 5 meV.", "The magnetic cell is twice as large as the crystal's primitive cell. That folds the bands, so the next band can be the same one, brought from another wavevector.", "The remaining notes are on the crystal's structure and ground state.", "The crystal lies 17 meV per atom above another structure of this formula, one from our own calculations in space group Pmn2_1.", "The magnetic order is undecided, since the lowest states are too close to rank with confidence.", "The gap depends on the order: in r²SCAN+U+rVV10 and on the same k-points, another state, with a net moment of 2.0 μB per formula unit, has a gap that is 0.16 eV narrower."]}, "run_times": {"this_property": ["r²SCAN+U+rVV10 single point with band energies, 5 runs (8 atoms, 675 k-points, spin-polarised): from 6 s (bands at 140 k-points) to 14 s (bands at 320 k-points) on 16 vCPUs (AMD EPYC), summing to 50 s.", "r²SCAN+U+rVV10 single point with band energies (8 atoms, 675 k-points, bands at 1 k-point, spin-polarised): 13 s on 4 vCPUs (AMD EPYC).", "BoltzTraP2, band interpolation and Boltzmann transport (8 atoms, 8 bands, 373 irreducible k-points): 12 s on 4 vCPUs (AMD EPYC).", "Together these used 15 vCPU-minutes."]}}